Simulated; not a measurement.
{"formula": "CuSnP2", "space_group": "I-42d", "property": "electric field gradients and quadrupole couplings", "method": {"name": "r²SCAN", "program": "dft", "known_error": "In our tests on 74 crystals, 83 quadrupole couplings of various elements lay typically 10% from the measured ones, and within 25% four times in five, though small ones can be far off."}, "notes": ["The gradients are for atoms at rest. Vzz is the tensor's principal value of largest size. A coupling is the size of eQVzz/h, for the isotope's tabulated quadrupole moment Q (Stone, IAEA, INDC(NDS)-0833, 2021).", "Spin–orbit coupling is left out, which can move the gradients at and beside Sn. In our tests it moved some heavy elements' by next to nothing, and Bi's in Bi₂Se₃ by over half.", "The remaining notes are on the crystal's structure and ground state.", "r²SCAN puts grey tin, the reference for Sn, about 0.1 eV per atom too far below white tin, the metal (against the real difference in Mehl et al., arXiv:2010.07168). So a metal's formation energy can be about 0.1 eV too high for each Sn atom, as our fit to measured intermetallics also finds, with a wide scatter. That changes its energy above the hull only where elemental Sn is a competing phase."], "caution": "Some of these results are doubtful; see the notes after them.", "values": {"sites": {"Cu": {"Vzz_1e21_V_per_m2": -0.01}, "Sn": {"Vzz_1e21_V_per_m2": 0.26, "asymmetry": 0.0}, "P": {"Vzz_1e21_V_per_m2": -5.5, "asymmetry": 0.59}}}, "structure": {"cell": {"a": 5.498, "c": 11.142}, "sites": [["Cu", "4a", 0, 0, 0], ["Sn", "4b", 0, 0, 0.5], ["P", "8d", 0.2068, 0.25, 0.125]], "relaxed_in": "r²SCAN", "starting_structure": "a calculated one from the Alexandria database"}, "ground_state": {"method": "r²SCAN", "program": "dft", "energy_above_hull_meV_per_atom": 85, "magnetic_order": "none"}, "notes_on_the_results": {"notes": ["At Cu, a coarser mesh of k-points changes the gradient by 219%.", "By Löwdin's projections, Cu's d orbitals hold 9.62 electrons, and dxy + dx²−y² − (dxz + dyz)/2 − dz² is +0.02, with z along the axis of Vzz. These counts move charge from anions to cations, so they compare only between sites with like neighbours, and to about 0.03 electron. A positive imbalance makes Vzz more positive, but uneven p orbitals, which aren't counted, often outweigh it.", "At Sn and P, a coarser mesh of k-points may change the gradient by up to a quarter, or by 0.04 × 10²¹ V/m² where it is small.", "At Cu the asymmetry comes out as 0.00, with Vzz along c, and 63Cu's coupling and highest NQR line as 0.043 and 0.021 MHz. Only Vzz is given as a value, and it shows only that the gradient is near zero, since in a metal so small a one may be mostly the k-mesh's noise."]}, "run_times": {"this_property": ["r²SCAN single point with electric field gradients (8 atoms, 15×15×15 k-mesh): 21 s on 16 vCPUs (AMD EPYC).", "r²SCAN single point with electric field gradients (8 atoms, 1,024 k-points): 24 s on 4 vCPUs (AMD EPYC).", "r²SCAN single point (8 atoms, 600 k-points): 23 s on 4 vCPUs (AMD EPYC).", "Together these used 8.7 vCPU-minutes."]}}